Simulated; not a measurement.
{"series": "Binding of NH₃, to give M(III) with 5 × ammonia, at a net charge of +3", "what_changes": "the element M", "about": "These values are gathered from the members' own records, and the series may have further members that aren't given here. A pair of members is compared in the methods that have both. The methods disagree on it if two put it in opposite orders, each by more than any stated margin, and it's otherwise too close to tell if one is within that margin. Signs are counted likewise. A percentage is null where the mean size is within the margin. Agreement between methods doesn't show that they're right.", "quantities": [{"quantity": "log₁₀ K of binding, with 12 outer waters", "methods_and_checks": ["Single points in def2-TZVPD and SMD water, with any CCSD(T) in a local approximation (DLPNO) and near its basis limit, on B3LYP-D4's structures and vibrations of the lowest forms that a learned potential proposed, at 25 °C. Any CCSD(T) has ωB97M-V's outer waters. All methods share their arrangements, which scatter by about 6 kJ/mol a solute, so small differences between members may be chance. Against 553 binding constants that were measured, or follow from measured constants, ωB97M-V's values with 12 outer waters were 2.5 powers of ten off on average (50% of their mean size), with a mean error of +1.8. The other methods' average misses were: PBE0-D3(BJ) 3.3, r²SCAN-D4 2.9, CCSD(T) 2.5 (on 131). Between like-charged cases that differ only in the ion or the ligand, the 2741 changes were off by 67% of their measured mean size, and 92% of the 1754 of a power of ten or more had the right sign. Within one oxidation state, the 2708 changes were off by 67% of their measured mean size, and 92% of the 1736 of a power of ten or more had the right sign. The check of ωB97M-V, whose marks were 2 powers of ten, 50% and 85%, was missed."], "members": [{"member": "Cr", "note": "[Cr(NH₃)₄(H₂O)₂]³⁺ + NH₃ ⇌ [Cr(NH₃)₅(H₂O)]³⁺ + H₂O.", "ωB97M-V": 4.1, "PBE0-D3(BJ)": 3.7, "r²SCAN-D4": 3.9}, {"member": "Fe", "note": "[Fe(NH₃)₄(H₂O)₂]³⁺ + NH₃ ⇌ [Fe(NH₃)₅(H₂O)]³⁺ + H₂O.", "ωB97M-V": 3.6, "PBE0-D3(BJ)": -2.3, "r²SCAN-D4": 3.8}, {"member": "Co", "note": "[Co(NH₃)₄(H₂O)₂]³⁺ + NH₃ ⇌ [Co(NH₃)₅(H₂O)]³⁺ + H₂O.", "ωB97M-V": 5.8, "PBE0-D3(BJ)": 4.8, "r²SCAN-D4": 4.0, "CCSD(T)": 6.1}, {"member": "Ga", "note": "[Ga(NH₃)₄(H₂O)₂]³⁺ + NH₃ ⇌ [Ga(NH₃)₅(H₂O)]³⁺ + H₂O.", "ωB97M-V": 3.9, "PBE0-D3(BJ)": 3.9, "r²SCAN-D4": 3.0, "CCSD(T)": 4.2}, {"member": "Ru", "note": "[Ru(NH₃)₄(H₂O)₂]³⁺ + NH₃ ⇌ [Ru(NH₃)₅(H₂O)]³⁺ + H₂O.", "ωB97M-V": 5.2, "PBE0-D3(BJ)": 4.2, "r²SCAN-D4": 3.5}, {"member": "Rh", "note": "[Rh(NH₃)₄(H₂O)₂]³⁺ + NH₃ ⇌ [Rh(NH₃)₅(H₂O)]³⁺ + H₂O.", "ωB97M-V": 8.7, "PBE0-D3(BJ)": 9.2, "r²SCAN-D4": 8.3, "CCSD(T)": 9.5}, {"member": "In", "note": "[In(NH₃)₄(H₂O)₂]³⁺ + NH₃ ⇌ [In(NH₃)₅(H₂O)]³⁺ + H₂O.", "ωB97M-V": 2.6, "PBE0-D3(BJ)": 3.3, "r²SCAN-D4": 3.3, "CCSD(T)": 2.8}, {"member": "Ir", "note": "[Ir(NH₃)₄(H₂O)₂]³⁺ + NH₃ ⇌ [Ir(NH₃)₅(H₂O)]³⁺ + H₂O.", "ωB97M-V": 10.8, "PBE0-D3(BJ)": 10.9, "r²SCAN-D4": 9.7, "CCSD(T)": 11.6}, {"member": "Bi", "note": "[Bi(NH₃)₄(H₂O)₄]³⁺ + NH₃ ⇌ [Bi(NH₃)₅(H₂O)₃]³⁺ + H₂O.", "ωB97M-V": -0.4, "PBE0-D3(BJ)": -0.2, "r²SCAN-D4": -0.4}], "agreement": {"margin": 0.5, "all methods": {"on_each_member's_sign": {"agree": 7, "disagree": 1, "too_close_to_tell": 1}, "on_each_pair's_order": {"agree": 22, "disagree": 3, "too_close_to_tell": 11}}, "PBE0-D3(BJ) against ωB97M-V": {"on_each_member's_sign": {"agree": 7, "disagree": 1, "too_close_to_tell": 1}, "on_each_pair's_order": {"agree": 28, "disagree": 2, "too_close_to_tell": 6}, "mean_difference": -0.756, "mean_absolute_difference_as_percent_of_the_mean_size": 21.7, "mean_absolute_difference_in_changes_between_members_as_percent_of_their_mean_size": 49.1}, "r²SCAN-D4 against ωB97M-V": {"on_each_member's_sign": {"agree": 8, "disagree": 0, "too_close_to_tell": 1}, "on_each_pair's_order": {"agree": 24, "disagree": 0, "too_close_to_tell": 12}, "mean_difference": -0.578, "mean_absolute_difference_as_percent_of_the_mean_size": 15.5, "mean_absolute_difference_in_changes_between_members_as_percent_of_their_mean_size": 27.0}, "CCSD(T) against ωB97M-V": {"on_each_member's_sign": {"agree": 5, "disagree": 0}, "on_each_pair's_order": {"agree": 10, "disagree": 0}, "mean_difference": 0.48, "mean_absolute_difference_as_percent_of_the_mean_size": 7.5, "mean_absolute_difference_in_changes_between_members_as_percent_of_their_mean_size": 8.0}}}, {"quantity": "log₁₀ K of binding, with no outer waters", "methods_and_checks": ["Single points in def2-TZVPD and SMD water, with any CCSD(T) in a local approximation (DLPNO) and near its basis limit, on B3LYP-D4's structures and vibrations of the lowest forms that a learned potential proposed, at 25 °C. Each species' form was chosen by ωB97M-V, allowing for outer waters, and so needn't be its lowest without them, or in another method. Against 553 binding constants that were measured, or follow from measured constants, ωB97M-V's values with no outer waters were 9.3 powers of ten off on average (185% of their mean size), with a mean error of +9.3. The other methods' average misses were: PBE0-D3(BJ) 10.0, r²SCAN-D4 10.1, LC-ωPBE-D3(BJ) 10.4, CCSD(T) 9.1 (on 188). Between like-charged cases that differ only in the ion or the ligand, the 2741 changes were off by 121% of their measured mean size, and 93% of the 1754 of a power of ten or more had the right sign. Within one oxidation state, the 2708 changes were off by 120% of their measured mean size, and 93% of the 1736 of a power of ten or more had the right sign. The check of ωB97M-V, whose marks were 2 powers of ten, 50% and 85%, was missed."], "members": [{"member": "Cr", "note": "[Cr(NH₃)₄(H₂O)₂]³⁺ + NH₃ ⇌ [Cr(NH₃)₅(H₂O)]³⁺ + H₂O.", "ωB97M-V": 5.7, "PBE0-D3(BJ)": 6.6, "r²SCAN-D4": 5.9, "LC-ωPBE-D3(BJ)": 6.8}, {"member": "Fe", "note": "[Fe(NH₃)₄(H₂O)₂]³⁺ + NH₃ ⇌ [Fe(NH₃)₅(H₂O)]³⁺ + H₂O.", "ωB97M-V": 4.7, "PBE0-D3(BJ)": 0.5, "r²SCAN-D4": 6.1, "LC-ωPBE-D3(BJ)": 8.3}, {"member": "Co", "note": "[Co(NH₃)₄(H₂O)₂]³⁺ + NH₃ ⇌ [Co(NH₃)₅(H₂O)]³⁺ + H₂O.", "ωB97M-V": 8.6, "PBE0-D3(BJ)": 9.6, "r²SCAN-D4": 9.0, "LC-ωPBE-D3(BJ)": 10.0, "CCSD(T)": 9.0}, {"member": "Ga", "note": "[Ga(NH₃)₄(H₂O)₂]³⁺ + NH₃ ⇌ [Ga(NH₃)₅(H₂O)]³⁺ + H₂O.", "ωB97M-V": 5.1, "PBE0-D3(BJ)": 5.9, "r²SCAN-D4": 5.4, "LC-ωPBE-D3(BJ)": 6.1, "CCSD(T)": 5.4}, {"member": "Ru", "note": "[Ru(NH₃)₄(H₂O)₂]³⁺ + NH₃ ⇌ [Ru(NH₃)₅(H₂O)]³⁺ + H₂O.", "ωB97M-V": 8.4, "PBE0-D3(BJ)": 9.3, "r²SCAN-D4": 8.2, "LC-ωPBE-D3(BJ)": 9.2}, {"member": "Rh", "note": "[Rh(NH₃)₄(H₂O)₂]³⁺ + NH₃ ⇌ [Rh(NH₃)₅(H₂O)]³⁺ + H₂O.", "ωB97M-V": 10.2, "PBE0-D3(BJ)": 11.3, "r²SCAN-D4": 10.5, "LC-ωPBE-D3(BJ)": 11.3, "CCSD(T)": 10.9}, {"member": "In", "note": "[In(NH₃)₄(H₂O)₂]³⁺ + NH₃ ⇌ [In(NH₃)₅(H₂O)]³⁺ + H₂O.", "ωB97M-V": 3.9, "PBE0-D3(BJ)": 4.7, "r²SCAN-D4": 4.1, "LC-ωPBE-D3(BJ)": 4.8, "CCSD(T)": 4.1}, {"member": "Ir", "note": "[Ir(NH₃)₄(H₂O)₂]³⁺ + NH₃ ⇌ [Ir(NH₃)₅(H₂O)]³⁺ + H₂O.", "ωB97M-V": 11.6, "PBE0-D3(BJ)": 12.7, "r²SCAN-D4": 11.9, "LC-ωPBE-D3(BJ)": 12.7, "CCSD(T)": 12.4}, {"member": "Bi", "note": "[Bi(NH₃)₄(H₂O)₄]³⁺ + NH₃ ⇌ [Bi(NH₃)₅(H₂O)₂]³⁺ + 2 H₂O.", "ωB97M-V": 2.1, "PBE0-D3(BJ)": 3.3, "r²SCAN-D4": 2.3, "LC-ωPBE-D3(BJ)": 3.4, "CCSD(T)": 2.8}], "agreement": {"margin": 0.5, "all methods": {"on_each_member's_sign": {"agree": 8, "disagree": 0, "too_close_to_tell": 1}, "on_each_pair's_order": {"agree": 30, "disagree": 4, "too_close_to_tell": 2}}, "PBE0-D3(BJ) against ωB97M-V": {"on_each_member's_sign": {"agree": 8, "disagree": 0, "too_close_to_tell": 1}, "on_each_pair's_order": {"agree": 32, "disagree": 2, "too_close_to_tell": 2}, "mean_difference": 0.4, "mean_absolute_difference_as_percent_of_the_mean_size": 19.9, "mean_absolute_difference_in_changes_between_members_as_percent_of_their_mean_size": 34.1}, "r²SCAN-D4 against ωB97M-V": {"on_each_member's_sign": {"agree": 9, "disagree": 0}, "on_each_pair's_order": {"agree": 32, "disagree": 0, "too_close_to_tell": 4}, "mean_difference": 0.344, "mean_absolute_difference_as_percent_of_the_mean_size": 5.8, "mean_absolute_difference_in_changes_between_members_as_percent_of_their_mean_size": 10.7}, "LC-ωPBE-D3(BJ) against ωB97M-V": {"on_each_member's_sign": {"agree": 9, "disagree": 0}, "on_each_pair's_order": {"agree": 33, "disagree": 1, "too_close_to_tell": 2}, "mean_difference": 1.37, "mean_absolute_difference_as_percent_of_the_mean_size": 20.4, "mean_absolute_difference_in_changes_between_members_as_percent_of_their_mean_size": 19.6}, "CCSD(T) against ωB97M-V": {"on_each_member's_sign": {"agree": 6, "disagree": 0}, "on_each_pair's_order": {"agree": 15, "disagree": 0}, "mean_difference": 0.517, "mean_absolute_difference_as_percent_of_the_mean_size": 7.5, "mean_absolute_difference_in_changes_between_members_as_percent_of_their_mean_size": 6.4}}}, {"quantity": "the product's shortest bond from the centre to that ligand, in Å", "methods_and_checks": ["B3LYP-D4 in C-PCM water, with no outer waters. Each species' form was chosen by ωB97M-V, allowing for outer waters, and so needn't be its lowest without them, or in another method."], "members": [{"member": "Cr", "note": "In [Cr(NH₃)₅(H₂O)]³⁺.", "B3LYP-D4": 2.062}, {"member": "Fe", "note": "In [Fe(NH₃)₅(H₂O)]³⁺.", "B3LYP-D4": 1.979}, {"member": "Co", "note": "In [Co(NH₃)₅(H₂O)]³⁺.", "B3LYP-D4": 1.938}, {"member": "Ga", "note": "In [Ga(NH₃)₅(H₂O)]³⁺.", "B3LYP-D4": 2.071}, {"member": "Ru", "note": "In [Ru(NH₃)₅(H₂O)]³⁺.", "B3LYP-D4": 2.079}, {"member": "Rh", "note": "In [Rh(NH₃)₅(H₂O)]³⁺.", "B3LYP-D4": 2.041}, {"member": "In", "note": "In [In(NH₃)₅(H₂O)]³⁺.", "B3LYP-D4": 2.264}, {"member": "Ir", "note": "In [Ir(NH₃)₅(H₂O)]³⁺.", "B3LYP-D4": 2.065}, {"member": "Bi", "note": "In [Bi(NH₃)₅(H₂O)₂]³⁺.", "B3LYP-D4": 2.399}]}]}